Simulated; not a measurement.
{"formula": "Rb3SBr", "space_group": "Pnma", "property": "refractive index and optical absorption", "method": {"name": "r²SCAN+rVV10 by independent particles, moved to HSE06's gap, without excitons, local fields, phonons or spin–orbit coupling", "program": "dft", "known_error": "In our tests on 54 crystals with direct gaps over 1.2 eV, it missed the refractive index measured below the gap by 3% on average, while Abbe numbers were about a quarter too high, and absorption near the edge was often only half the measured."}, "notes": ["The onsets share the error of HSE06's gap. In our tests on 150 semiconductors to which it gave 1 to 4 eV, HSE06 missed the measured gap by 0.3 eV on average, and was up to about 1 eV too narrow in ionic ones.", "The remaining notes are on the crystal's structure and ground state.", "The gap in r²SCAN+rVV10 is typically 20 to 30% too narrow, by our tests."], "structure": {"cell": {"a": 8.46, "b": 4.965, "c": 18.077}, "sites": [["Rb", "4c", 0.0124, 0.25, 0.0952], ["Rb", "4c", 0.1375, 0.25, 0.712], ["Rb", "4c", 0.3667, 0.25, 0.952], ["S", "4c", 0.2655, 0.25, 0.5497], ["Br", "4c", 0.1508, 0.25, 0.2985]], "relaxed_in": "r²SCAN+rVV10", "starting_structure": "a calculated one from the Alexandria database"}, "values": {"refractive_index_at_long_wavelengths": 1.74, "electronic_permittivity": 3.04, "refractive_index_at_589_nm": 1.81, "refractive_index_at_589_nm_by_polarisation": {"along a": 1.82, "along b": 1.79, "along c": 1.82}, "birefringence_at_long_wavelengths": 0.021, "birefringence_at_589_nm": 0.032, "abbe_number": null, "onset_of_direct_absorption_at_1_per_μm_eV": 2.93, "onset_above_band_gap_eV": 0.24, "onset_of_direct_absorption_at_10_per_μm_eV": 4.11, "direct_absorption_at_589_nm_per_μm": 0, "efficiency_of_an_ideal_solar_cell_0.5_μm_thick_by_direct_absorption_percent": 5.2}, "ground_state": {"method": "r²SCAN+rVV10", "program": "dft", "energy_above_hull_meV_per_atom": 34, "magnetic_order": "none"}, "notes_on_the_results": {"notes": ["Every transition is moved up by 0.59 eV, which makes the least direct gap 2.69 eV, as in HSE06. That is also its band gap.", "The transition across r²SCAN+rVV10's least direct gap, at Γ, is forbidden or nearly so: its Kane energy 2|p|²/m is under 0.01 eV. The first transition at that point whose mean Kane energy is 1 eV or more lies 1.39 eV higher.", "Some polarisation reaches 1 per μm at 2.84 eV, and at 3.09 eV all of them do, a spread of 0.25 eV. By axis, it is first reached at 2.95 eV along a, 2.84 eV along b and 3.09 eV along c.", "Up to 10 eV, the mean ε₂, smoothed by 0.1 eV, has 5 peaks, of which the lowest in energy and the most prominent are 2.0 at 4.3 eV, 2.6 at 5.4 eV, 2.2 at 6.3 eV and 3.0 at 8.3 eV.", "The mean index rises by 0.0646 from 656 to 486 nm, for an Abbe number of 12.6, which doesn't count, since the crystal absorbs at or near those wavelengths.", "Sunlight (AM1.5G) offers 4.1 mA/cm² above the band gap of 2.69 eV, of which a film 500 nm thick on a mirror, with no reflection at its front, absorbs 2.4. With only the radiative loss of a perfect absorber with that gap, a film's efficiency would be 5.2%."]}, "run_times": {"this_property": ["HSE06 single point with band energies (20 atoms, 18 k-points, bands at 6 k-points): 34 s on 32 vCPUs (Intel Xeon).", "r²SCAN+rVV10 single point with independent-particle optics (20 atoms, 24 k-points, 208 bands, k·p interpolation between the k-points): 3.7 min on 4 vCPUs (Intel Xeon).", "r²SCAN+rVV10 single point with independent-particle optics (20 atoms, 24 k-points, 1 k-point for the optics, 42 empty bands): 83 s on 4 vCPUs (Intel Xeon).", "Together these used 38 vCPU-minutes."]}}